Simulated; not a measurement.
{"formula": "Ba2GeAs2", "space_group": "P2_1/c", "property": "point defect", "of": {"defect": "interstitial H"}, "method": {"name": "HSE06 supercell at one k-point, with the atoms held where r²SCAN+rVV10 left them after a search in PBEsol, and corrected for its size", "program": "VASP 6.6.1, with our DFT code for the band gap and the permittivities, and pydefect 0.10.1 for the correction", "known_error": "Hydrogen's levels were 0.09 eV from measured ones on average in eight semiconductors."}, "notes": ["Charges from +3 to −1 were calculated, in a supercell of 60 atoms whose images lie 9.7 Å apart. There, at one mean-value k-point, away from Γ, VASP relaxed 20 defect structures with PBEsol, and then, with r²SCAN+rVV10, the best at each charge that the defect held. A relaxation stops, often at its first step in the second functional, once it is predicted to gain under 4 meV more in the first or 8 meV in the second, and that gain is counted. One that runs out of steps may have up to 50 meV left. The size correction (after Kumagai and Oba) uses a static permittivity of 14.9 to 18.9 by axis.", "Only its likeliest places were calculated, so a lower one may have been missed. Only the nearest neighbours are listed, so longer bonds may be left out."], "caution": "Some of these results are doubtful; see the notes after them.", "values": {"host_band_gap_eV": 0.91, "stable_charges": [1, 0, -1], "transition_levels": [{"charges": "+1/0", "above_valence_band_eV": 0.46, "below_conduction_band_eV": 0.45}, {"charges": "0/-1", "above_valence_band_eV": 0.58, "below_conduction_band_eV": 0.33}]}, "structure": {"cell": {"a": 8.743, "b": 9.69, "c": 7.662, "beta": 106.04}, "sites": [["Ba", "4e", 0.0034, 0.1418, 0.2577], ["Ba", "4e", 0.4824, 0.6625, 0.1022], ["Ge", "4e", 0.3604, 0.0318, 0.9756], ["As", "4e", 0.2363, 0.6003, 0.6637], ["As", "4e", 0.2436, 0.099, 0.6671]], "relaxed_in": "r²SCAN+rVV10", "starting_structure": "a calculated one from the Materials Project"}, "ground_state": {"method": "r²SCAN+rVV10", "program": "our DFT code", "energy_above_hull_meV_per_atom": 0, "magnetic_order": "none"}, "notes_on_the_results": {"notes": ["VASP then ran HSE06 on three of the defect's structures and on the perfect cell, with the atoms held. Those are the states that were stable in r²SCAN or might become so, and the hybrid hasn't tested any other charge. The valence-band top is the perfect cell's highest level, moved by r²SCAN's step from its k-point to the true top, and the gap of 0.9 eV is HSE06's by our DFT code.", "As the Fermi level rises through the gap, the defect's charge goes from +1 to 0, then −1. (+1/0) lies 0.46 eV above the valence-band top and 0.45 eV below the conduction-band bottom. (0/−1) lies 0.58 eV above the valence-band top and 0.33 eV below the conduction-band bottom.", "Counting from the valence-band top, the study from r²SCAN+rVV10's energies, in the same gap, has (+1/0) at 0.38 eV; (0/−1) at 0.55 eV.", "At a charge of +1, it has 1 As at 1.53 Å. At a charge of 0, with one unpaired electron and 34% of the atoms' spin on one Ge, it has 1 Ge at 1.64 Å. At a charge of −1, it has 1 Ge at 1.65 Å.", "The charge 0 is stable by only 0.06 eV, which is within this method's error, so it may not be stable at all.", "The remaining notes are on the crystal's structure and ground state.", "At its size, the gap in r²SCAN+rVV10 is typically 20 to 40% too narrow, by our tests, and can be under half the real one."]}, "run_times": {"this_property": ["Our DFT code, r²SCAN single point (20 atoms, 16 k-points): 16 s on 4 vCPUs (AMD EPYC).", "Our DFT code, r²SCAN single point (20 atoms, 72 k-points): 14 s on 16 vCPUs (AMD EPYC).", "Our DFT code, r²SCAN single point with band energies, 3 runs (20 atoms, 40 k-points): from 13 s (bands at 29 k-points) to 34 s (bands at 99 k-points) on 16 vCPUs (AMD EPYC), summing to 62 s.", "Our DFT code, HSE06 single point with band energies (20 atoms, 24 k-points, bands at 3 k-points): 4.5 min on 32 vCPUs (AMD EPYC).", "Our DFT code, r²SCAN single point with band energies (20 atoms, 36 k-points, bands at 4 k-points): 10 s on 16 vCPUs (Intel Xeon).", "Our DFT code, r²SCAN DFPT Γ-point phonons, permittivity and Born charges with their ground state (20 atoms, 40 k-points, further k-points of its own for the field's response): 3.9 min on 16 vCPUs (AMD EPYC).", "pydefect, finite-size charge corrections, 22 runs: 2 to 3 s each on 4 vCPUs (AMD EPYC), summing to 47 s.", "Its runs, timed or not, include those on the perfect crystal, and the semilocal search for the defect's structures."]}}